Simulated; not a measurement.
{"formula": "AgCuS", "space_group": "Cmcm", "property": "second-order optical susceptibility", "method": {"name": "the symmetry of the structure as r²SCAN relaxed it, within 0.03 Å", "program": "dft", "known_error": "It is exact for that structure, but the relaxation can lose a weak distortion, and can't find one that the starting structure's symmetry forbids."}, "notes": ["The remaining notes are on the crystal's structure and ground state.", "r²SCAN puts Cu's and Ag's filled d levels too high, so such a compound's gap is typically 0.6 to 1.1 eV too narrow, and can close."], "structure": {"cell": {"a": 3.93, "b": 6.767, "c": 8.273}, "sites": [["Ag", "4a", 0, 0, 0], ["Cu", "4c", 0, 0.4708, 0.25], ["S", "4c", 0, 0.8072, 0.25]], "relaxed_in": "r²SCAN", "starting_structure": "a measured one from the Crystallography Open Database"}, "values": {"powder_d_pm_per_V": 0.0, "largest_d_with_pump_and_harmonic_polarised_alike_pm_per_V": 0.0}, "ground_state": {"method": "r²SCAN", "program": "dft", "energy_above_hull_meV_per_atom": 17, "magnetic_order": "none"}, "notes_on_the_results": {"notes": ["It is zero, since the crystal has an inversion centre.", "The remaining notes are on the crystal's structure and ground state.", "The crystal's relaxation began in space group Cmc2_1 with 6 atoms in the primitive cell, and ended within 0.03 Å of the higher symmetry of space group Cmcm."]}}